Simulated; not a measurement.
{"formula": "K5AuP2", "space_group": "P6_3/mmc", "property": "point defect", "of": {"defect": "K on Au's site"}, "method": {"name": "HSE06 supercell at one k-point, with the atoms held where r²SCAN+rVV10 left them after a search in PBEsol, and corrected for its size", "program": "VASP 6.6.1, with our DFT code for the band gap and the permittivities, and pydefect 0.10.1 for the correction"}, "notes": ["Charges from +2 to −2 were calculated, in a supercell of 48 atoms whose images lie 9.7 Å apart. There, at one mean-value k-point, away from Γ, VASP relaxed 17 defect structures with PBEsol, and then, with r²SCAN+rVV10, the best at each charge that the defect held. A relaxation stops, often at its first step in the second functional, once it is predicted to gain under 4 meV more in the first or 8 meV in the second, and that gain is counted. One that runs out of steps may have up to 50 meV left. The size correction (after Kumagai and Oba) uses a static permittivity of 7.5 to 19.8 by axis."], "caution": "Some of these results are doubtful; see the notes after them.", "values": {"host_band_gap_eV": 1.23, "stable_charges": null, "transition_levels": [{"charges": "+1/0", "above_valence_band_eV": null, "below_conduction_band_eV": null}]}, "structure": {"cell": {"a": 5.597, "c": 18.645}, "sites": [["K", "2c", "1/3", "2/3", 0.25], ["K", "4e", 0, 0, 0.1466], ["K", "4f", "1/3", "2/3", 0.049], ["Au", "2d", "1/3", "2/3", 0.75], ["P", "4f", "1/3", "2/3", 0.6221]], "relaxed_in": "r²SCAN+rVV10", "starting_structure": "a measured one from the Crystallography Open Database"}, "ground_state": {"method": "r²SCAN+rVV10", "program": "our DFT code", "energy_above_hull_meV_per_atom": 0, "magnetic_order": "none"}, "notes_on_the_results": {"notes": ["VASP then ran HSE06 on two of the defect's structures and on the perfect cell, with the atoms held. Those are the states that were stable in r²SCAN or might become so, and the hybrid hasn't tested any other charge. The valence-band top is the perfect cell's highest level, moved by r²SCAN's step from its k-point to the true top, and the gap of 1.2 eV is HSE06's by our DFT code. These values leave out spin–orbit coupling, which hardly changes the ground state's gap.", "The study in r²SCAN has these doubts. At a charge of +1 no opposite charge draws the hole, and the perfect crystal may trap one about as deeply, as it did in about half of our other such cases. So that charge's energy and levels aren't settled. Whether a charge more positive than 0 is stable isn't known, since that turns on an energy that this method can't give. The hybrid ran only on its structures, so a level beside a charge of +1 isn't settled here either.", "As the Fermi level rises through the gap, the defect's charge seems to go from +1 to 0. (+1/0) isn't settled, and came out 0.00 eV above the valence-band top and 1.22 eV below the conduction-band bottom. No negative state was found to be stable in the gap.", "Counting from the valence-band top, the study from r²SCAN+rVV10's energies, in the same gap, has (+1/0) at 0.22 eV. That study's energy at a charge of +1 isn't plain r²SCAN's, whose self-interaction tends to spread a carrier. The trapped hole's energy is taken from its orbital, as calculated in the same structure without that carrier. Not all of that study's levels are settled.", "At a charge of 0, it has 2 P at 3.16 Å and 7 K at 3.37 to 3.85 Å, where Au had 2 P at 2.38 Å and 3 K at 3.23 to 3.76 Å, and lies 1.9 Å off the site, and one K atom has moved 2.0 Å towards the defect's site. At a charge of +1, with one unpaired electron and 76% of the atoms' spin on two P, it has 2 P at 3.29 Å, 7 K at 3.33 to 3.75 Å and 2 Au at 3.86 Å, where Au had 2 P at 2.38 Å and 5 K at 3.23 to 3.76 Å, and lies 2.2 Å off the site, and one K atom has moved 2.3 Å towards the defect's site.", "At a charge of +1 it has moved so far that it is really an interstitial beside a vacancy. An electron that might trap itself beside it wasn't sought. Only the nearest neighbours are listed, so longer bonds may be left out.", "The remaining notes are on the crystal's structure and ground state.", "At its size, the gap in r²SCAN+rVV10 is typically 20 to 40% too narrow, by our tests, and can be under half the real one."], "on_the_method": {"known_error": "This sort of defect wasn't checked systematically, but donors' levels deeper than 0.1 eV were 0.3 eV from measured ones on average, and anion vacancies' 0.5 eV."}}, "run_times": {"this_property": ["Our DFT code, r²SCAN single point, 2 runs (16 atoms): 14 s (32 k-points) and 22 s (98 k-points) on 4 vCPUs (AMD EPYC).", "Our DFT code, r²SCAN single point with band energies (16 atoms, 72 k-points, bands at 47 k-points): 10 s on 16 vCPUs (AMD EPYC).", "Our DFT code, r²SCAN single point with band energies (16 atoms, 72 k-points, bands at 8 k-points): 22 s on 4 vCPUs (AMD EPYC).", "Our DFT code, HSE06 single point with band energies (16 atoms, 50 k-points, bands at 1 k-point): 73 s on 32 vCPUs (AMD EPYC).", "Our DFT code, r²SCAN single point with band energies (16 atoms, 54 k-points, bands at 4 k-points): 12 s on 4 vCPUs (AMD EPYC).", "Our DFT code, r²SCAN DFPT Γ-point phonons, permittivity and Born charges with their ground state (16 atoms, 72 k-points, further k-points of its own for the field's response): 91 s on 16 vCPUs (AMD EPYC).", "Our DFT code, r²SCAN DFPT Γ-point phonons with their ground state (16 atoms, 243 k-points): 1.7 min on 16 vCPUs (AMD EPYC).", "pydefect, finite-size charge corrections, 20 runs: 2 to 7 s each on 4 vCPUs (AMD EPYC), summing to 58 s.", "Its runs, timed or not, include those on the perfect crystal, and the semilocal search for the defect's structures."]}}